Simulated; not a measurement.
{"material": "amorphous Si₆₅N₂₅H₁₀ at 2.243 g/cm³", "family": "covalent amorphous films", "design": {"base": "Si", "second": "H", "second_percent": 10, "third": "N", "third_percent": 25, "fourth": null, "fourth_percent": 0, "packing": 89}, "nominal_atomic_percent": {"H": 10.0, "N": 25.0, "Si": 65.0}, "method": "One cell of this glass, which learned potentials quenched from the melt and DFT then relaxed. One cell's values scatter about the glass's. Springs hindered gas molecules from forming while it was hot, and where there is Si they also hinder any O from bonding to C or H. The density is an input. So fast a quench leaves far more dangling bonds than a real film has, and the composition may really crystallise or unmix. VASP then calculated the cells in r²SCAN+rVV10 at one k-point, without spin. A cell counts as relaxed if no force is over 0.15 eV/Å. A learned potential proposes how the ions follow a strain or a field, and directions in which it slides are pinned. That can leave one cell's modulus a fifth too high. The moduli are Voigt's averages, an upper bound. Neighbours are counted within 0.4 Å of the sum of their covalent radii but not across four-membered rings, and their means are over the atoms other than hydrogen. The mean bond length averages each kind of bond's median, and leaves out bonds to hydrogen. The formation energy is from the elements' crystals and molecules, whose runs had their own cutoff and k-meshes, with no correction. The electrons' responses are plain r²SCAN's. The spectrum is of independent electrons on a finer mesh, with the empty bands raised by HSE06's shift. The index is at 633 nm, from ε∞ in a finite field, with that spectrum's dispersion. A defect's absorption can pull a cell's index below √ε∞.", "check_against_measurements": {"summary": "Against measurements on deposited films, at their measured densities, this method's mean error, and its root-mean-square error in a change, were: Young's modulus 15% high and 31% (9 cases, and 4 with no value); index 31% high and 76% (10 cases, and 7 with no value); dielectric constant κ 4% low and 23% (13 cases, and 1 with no value). Over amorphous materials of all sorts, they were 1% high and 2% for 50 bond lengths, and 1% high and 13% for 53 coordination numbers. The index did no better than predicting no change. No formation energy or thermal conductivity was compared.", "properties": {"Young's modulus": {"bar": "missed, with an error in a change of 31%, against a bar of 22% and 143% for predicting no change", "least_change_taken_as_resolved": "37%"}, "dielectric constant κ": {"bar": "missed, with an error in a change of 23%, against a bar of 15% and 40% for predicting no change", "least_change_taken_as_resolved": "27%"}, "mean bond length": {"bar": "missed, with an error in a change of 2.7% among films, against a bar of 2% and 22% for predicting no change", "least_change_taken_as_resolved": "4%"}, "mean coordination number": {"bar": "missed, with an error in a change of 13% (15% among films), against a bar of 10% and 69% for predicting no change", "least_change_taken_as_resolved": "17%"}}, "failed": {"refractive index": "an error in a change of 76%, against a bar of 3.5% and 18% for predicting no change"}}, "atoms_in_the_cell": {"H": 10, "N": 28, "Si": 71}, "density_g_per_cm3": 2.243, "youngs_modulus_gpa": 119.502, "mean_coordination": 3.697, "mean_bond_length_angstrom": 2.082, "formation_energy_ev_per_atom": -0.313, "pressure_gpa": -1.052, "bulk_modulus_gpa": 77.274, "shear_modulus_gpa": 48.099, "failures": [], "structure_from_the_learned_potential": {"cubic_cell_side_angstrom": 12.106, "positions_angstrom": {"H": [[7.276, 5.641, 4.295], [3.459, 8.043, 5.9], [2.08, 8.858, 8.549], [8.594, 7.925, 3.465], [2.007, 5.629, 9.26], [3.804, 6.724, 10.553], [5.939, 7.011, 2.939], [2.591, 10.541, 5.689], [7.957, 9.188, 2.119], [4.958, 8.471, 8.647]], "N": [[3.027, 7.305, 10.865], [0.349, 9.695, 4.365], [1.42, 8.089, 8.609], [2.026, 7.381, 3.745], [8.598, 4.639, 0.79], [2.259, 11.561, 3.278], [5.272, 8.724, 11.288], [10.943, 7.163, 8.081], [11.142, 7.422, 3.593], [0.214, 6.822, 10.741], [8.538, 5.702, 8.025], [0.82, 7.474, 5.936], [11.855, 9.789, 7.177], [11.051, 11.873, 5.358], [11.403, 1.646, 3.854], [3.906, 7.705, 1.447], [9.654, 6.171, 10.576], [10.196, 2.632, 1.633], [7.358, 7.439, 9.982], [10.959, 6.113, 1.026], [6.823, 10.075, 9.473], [6.377, 6.435, 0.368], [9.354, 6.718, 5.588], [9.619, 4.997, 3.369], [1.067, 7.942, 1.19], [7.359, 4.636, 10.465], [9.847, 9.405, 5.283], [8.372, 8.48, 7.527]], "Si": [[8.055, 9.676, 0.716], [3.314, 4.888, 5.849], [2.938, 0.043, 1.719], [4.925, 1.668, 7.322], [2.459, 7.049, 5.448], [0.655, 10.778, 3.028], [2.67, 2.704, 9.66], [5.395, 3.049, 0.609], [4.128, 4.561, 1.828], [2.367, 7.2, 2.067], [9.353, 7.039, 7.272], [5.209, 0.974, 1.777], [1.343, 3.209, 11.552], [6.999, 3.0, 9.948], [8.001, 1.154, 11.261], [0.186, 8.1, 7.424], [0.584, 9.627, 0.957], [12.059, 0.372, 9.587], [0.388, 6.597, 0.338], [11.69, 1.41, 5.549], [0.678, 4.438, 2.996], [8.175, 5.923, 9.703], [11.355, 10.229, 5.593], [8.576, 9.852, 6.439], [0.491, 7.992, 4.307], [9.983, 5.23, 11.99], [11.199, 3.527, 10.927], [10.142, 9.389, 10.135], [1.848, 3.407, 4.726], [7.036, 4.804, 0.081], [11.756, 2.49, 2.416], [2.619, 10.521, 12.081], [8.474, 4.32, 6.915], [11.521, 0.122, 11.886], [7.896, 2.303, 3.876], [3.508, 11.143, 9.914], [1.117, 1.35, 0.908], [8.023, 8.858, 9.209], [4.81, 2.587, 10.524], [1.699, 6.946, 9.852], [2.096, 0.559, 8.736], [1.804, 1.377, 6.27], [10.476, 10.123, 0.203], [9.7, 7.93, 4.424], [5.121, 0.3, 5.399], [3.052, 3.115, 7.364], [8.355, 1.283, 6.29], [10.803, 0.031, 3.605], [8.387, 0.135, 3.137], [4.027, 3.687, 3.968], [5.196, 9.475, 9.713], [5.59, 1.96, 3.872], [6.758, 7.885, 11.566], [10.854, 7.215, 9.878], [8.64, 5.322, 4.807], [10.069, 1.901, 0.018], [5.198, 0.592, 9.429], [10.241, 2.707, 6.901], [10.99, 5.894, 2.79], [10.976, 2.324, 8.997], [7.288, 11.424, 5.155], [11.083, 10.713, 8.482], [7.379, 11.747, 9.426], [1.924, 4.926, 1.102], [2.878, 11.781, 4.924], [5.241, 6.585, 1.704], [7.023, 2.658, 7.621], [9.071, 11.693, 7.77], [3.726, 8.468, 11.993], [7.238, 11.948, 1.053], [9.01, 3.753, 2.277]]}}, "structure_relaxed_by_dft": {"cubic_cell_side_angstrom": 12.106, "positions_angstrom": {"H": [[7.282, 5.592, 4.262], [3.464, 8.07, 5.893], [2.096, 8.865, 8.53], [8.568, 7.879, 3.432], [2.029, 5.623, 9.239], [3.836, 6.718, 10.557], [5.971, 7.096, 2.937], [2.447, 10.572, 5.703], [7.983, 9.25, 2.151], [4.993, 8.501, 8.638]], "N": [[3.06, 7.324, 10.837], [0.296, 9.69, 4.335], [1.419, 8.11, 8.618], [2.027, 7.382, 3.738], [8.605, 4.623, 0.811], [2.182, 11.577, 3.275], [5.31, 8.739, 11.301], [10.954, 7.151, 8.082], [11.136, 7.38, 3.608], [0.245, 6.842, 10.744], [8.54, 5.686, 8.031], [0.833, 7.495, 5.934], [11.825, 9.782, 7.16], [10.969, 11.854, 5.363], [11.317, 1.641, 3.864], [3.904, 7.69, 1.434], [9.675, 6.183, 10.585], [10.204, 2.623, 1.621], [7.394, 7.452, 10.001], [10.997, 6.073, 1.033], [6.88, 10.094, 9.473], [6.379, 6.436, 0.384], [9.338, 6.702, 5.582], [9.631, 4.954, 3.39], [1.056, 7.967, 1.191], [7.373, 4.644, 10.475], [9.812, 9.375, 5.27], [8.399, 8.466, 7.534]], "Si": [[8.076, 9.689, 0.727], [3.318, 4.898, 5.896], [2.912, 0.078, 1.751], [4.838, 1.551, 7.413], [2.474, 7.051, 5.453], [0.582, 10.797, 3.018], [2.674, 2.647, 9.677], [5.374, 3.086, 0.628], [4.129, 4.578, 1.905], [2.363, 7.262, 2.071], [9.366, 7.018, 7.267], [5.209, 1.006, 1.811], [1.329, 3.204, 11.549], [7.01, 3.007, 9.937], [8.014, 1.175, 11.252], [0.191, 8.11, 7.423], [0.575, 9.658, 0.929], [0.085, 0.392, 9.495], [0.396, 6.619, 0.341], [11.594, 1.394, 5.565], [0.705, 4.411, 2.975], [8.19, 5.927, 9.71], [11.307, 10.213, 5.582], [8.532, 9.828, 6.417], [0.478, 7.988, 4.302], [10.005, 5.204, 11.987], [11.196, 3.515, 10.927], [10.171, 9.416, 10.088], [1.853, 3.453, 4.711], [7.044, 4.807, 0.093], [11.744, 2.464, 2.436], [2.647, 10.529, 0.019], [8.448, 4.283, 6.947], [11.55, 0.147, 11.788], [7.899, 2.22, 3.901], [3.539, 11.113, 9.991], [1.103, 1.359, 0.906], [8.061, 8.861, 9.206], [4.816, 2.612, 10.539], [1.728, 6.947, 9.836], [2.256, 0.468, 8.682], [1.729, 1.484, 6.16], [10.484, 10.151, 0.144], [9.678, 7.909, 4.402], [5.022, 0.227, 5.434], [2.978, 3.064, 7.4], [8.245, 1.236, 6.239], [10.723, 0.014, 3.607], [8.333, 0.065, 3.125], [4.074, 3.703, 4.038], [5.242, 9.494, 9.719], [5.573, 1.925, 3.955], [6.795, 7.895, 11.588], [10.872, 7.229, 9.879], [8.635, 5.299, 4.819], [10.084, 1.895, 0.002], [5.233, 0.576, 9.565], [10.32, 2.812, 6.929], [11.021, 5.842, 2.814], [11.278, 2.485, 8.897], [7.169, 11.366, 5.118], [11.095, 10.766, 8.444], [7.425, 11.778, 9.428], [1.936, 4.908, 1.094], [2.769, 11.808, 4.939], [5.257, 6.598, 1.735], [6.94, 2.633, 7.591], [9.084, 11.707, 7.691], [3.748, 8.47, 11.976], [7.224, 11.966, 1.016], [9.021, 3.725, 2.288]]}}, "run_times": ["melt and quenches on learned NEPs in LAMMPS, and an anneal on PET-MAD-S 1.6, 6 runs (108 to 109 atoms): 2,814 to 3,683 s each on 4 vCPUs (Intel Xeon).", "r²SCAN+rVV10 relaxation in VASP, 6 runs (108 to 109 atoms): 371 to 1,136 s each on 16 vCPUs (AMD EPYC, Intel Xeon).", "r²SCAN response to a field in VASP, 3 runs (108 to 109 atoms): 1,288 to 4,168 s each on 16 vCPUs (AMD EPYC, Intel Xeon).", "r²SCAN response to a field in VASP (again, by damped steps, as the Born charges had missed their sum rule) (108 atoms): 5,479 s on 16 vCPUs (AMD EPYC).", "r²SCAN+rVV10 force constants in VASP, 3 runs (108 to 109 atoms): 709 to 889 s each on 16 vCPUs (AMD EPYC).", "r²SCAN+rVV10 elastic constants in VASP, 6 runs (108 to 109 atoms): 823 to 1,857 s each on 16 vCPUs (AMD EPYC, Intel Xeon).", "HSE06 levels in VASP, 4 runs (108 to 109 atoms): 98 to 259 s each on 16 vCPUs (AMD EPYC, Intel Xeon).", "r²SCAN optical spectrum in VASP, 4 runs (108 to 109 atoms): 497 to 1,063 s each on 16 vCPUs (AMD EPYC, Intel Xeon).", "r²SCAN response to a field in VASP, with no result: 96 s on 16 vCPUs (AMD EPYC)."]}